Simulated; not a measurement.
{"formula": "Ca2RuPdSn4", "space_group": "Amm2", "property": "orbital make-up of the electronic states", "method": {"name": "r²SCAN, with Löwdin's projections of the states", "program": "our DFT code", "known_error": "In our tests on 61 crystals, our DFT code and VASP agreed within 0.05 eV on a centre and 1 point on a share nine times in ten, but another choice of orbitals often changes a share by 10 to 60% of itself, and typically moves a centre by 0.1 eV, or by 0.3 for an early metal's d and 0.7 for a metal's p."}, "notes": ["Our DFT code projects the states on free atoms' orbitals, made orthogonal by Löwdin's method, and our own script averages over energy, so counts and shares are approximate.", "A shell's centre is the mean energy of the middle 80% of its filled states, over all its element's atoms, and its marks are the means around their 10% and 90% points. Its count includes its share of the bonds, so a formally empty shell has one too.", "Energies are from the Fermi level, and states are counted down to −12 eV, or −17 for Sn 5s and Sn 5p. A shell may have gaps between its marks, so its centre is a mean and needn't be a level. Weight in a distant band can pull a mark far out, and the centre too.", "Densities of states are of both spins, and are converged to about 5%, except beside narrow peaks and in dips. Those at the Fermi level are averaged over about 0.1 eV, so beside a steep edge they take in its tail.", "The rest of the states lies in shells that aren't named, such as most elements' outer s, or in no orbital, as between the atoms. Most metals' empty p shells aren't projected on, so their neighbours' counts and shares take in part of that weight.", "The empty d shell of Ca is projected on for the shares, and not for the counts.", "The d shell of Ca is wide enough to take in part of the neighbours' states, so its weight at the Fermi level can be too high.", "These states are calculated without spin–orbit coupling, which would split Sn 5p."], "values": {"filled_shells": {"Ru 4d": {"electrons_per_atom": 7.7, "centre_eV": -1.86, "lower_mark_eV": -3.9, "upper_mark_eV": -0.6}, "Pd 4d": {"electrons_per_atom": 9.4, "centre_eV": -3.64, "lower_mark_eV": -4.9, "upper_mark_eV": -2.3}, "Sn 5s": {"electrons_per_atom": 1.5, "centre_eV": -7.62, "lower_mark_eV": -9.7, "upper_mark_eV": -2.7}, "Sn 5p": {"electrons_per_atom": 2.9, "centre_eV": -3.01, "lower_mark_eV": -6.5, "upper_mark_eV": -0.7}}, "states_at_the_fermi_level_per_eV_per_atom": 0.39, "mean_states_per_eV_per_atom_in_ranges_from_the_fermi_level": {"−1.5 to 0 eV": 0.58, "−0.3 to 0 eV": 0.41, "0 to 0.3 eV": 0.4, "0 to 1.5 eV": 0.37}, "shares_at_the_fermi_level_percent": {"Sn 5p": 38, "Ru 4d": 26, "Ca 3d": 17, "Sn 5s": 7, "Pd 4d": 5, "the rest": 7}, "states_at_the_fermi_level_per_eV_per_atom_of_its_element": {"Ca 3d": 0.26, "Ru 4d": 0.82, "Pd 4d": 0.15, "Sn 5s": 0.053, "Sn 5p": 0.3}}, "structure": {"cell": {"a": 7.496, "b": 4.382, "c": 10.991}, "sites": [["Ca", "2a", 0, 0, 0], ["Ca", "2b", 0.5, 0, 0.1339], ["Ru", "2a", 0, 0, 0.2758], ["Pd", "2b", 0.5, 0, 0.8564], ["Sn", "4c", 0.1996, 0, 0.7108], ["Sn", "4c", 0.2947, 0, 0.423]], "relaxed_in": "r²SCAN", "starting_structure": "a calculated one from the Open Quantum Materials Database"}, "ground_state": {"method": "r²SCAN", "program": "our DFT code", "energy_above_hull_meV_per_atom": 5, "magnetic_order": "none"}, "notes_on_the_results": {"notes": ["Within 1.5 eV of the Fermi level the density of states, per eV and atom and averaged over about 0.1 eV, is highest (0.92) at the lower end of that range. Within 1.5 eV of the Fermi level it is lowest (0.26) at +1.15 eV."]}, "run_times": {"this_property": ["Our DFT code, r²SCAN single point with density of states, 2 runs (8 atoms, 405 k-points, 2,304-point k-mesh for the density of states): 46 to 51 s each on 16 vCPUs (AMD EPYC).", "Of these, the runs added for the analysis of the shells (methods run: r²SCAN) used 12 vCPU-minutes.", "Of these, the runs added for the analysis of the Fermi level (methods run: r²SCAN) used 14 vCPU-minutes.", "A calculation may also rest on runs that weren't added for it."]}}